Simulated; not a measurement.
{"step": "SiBr2N(CH3)2* → SiBrN(CH3)2* + Br*", "face": "tetragonal MoSi₂(112)", "about": "Part of a network of reactions for the thermal atomic layer deposition of MoSi2 on itself. The slab was cut from the crystal at rev-vdW-DF2's lattice (a = 3.215, c = 7.867 Å), and is 8.3 Å thick, with its lowest 57% of atoms held and Si outermost. In rev-vdW-DF2 it had the lowest surface energy of 19 endings of 9 low-index faces that aren't polar, each in its smallest cell, at chemical potentials midway between those of the film's equilibria with its two neighbouring solids. In rev-vdW-DF2's tests of this slab with Cl, CO and an adatom, a finer k-mesh than the energies' moved an energy of adsorption by up to 0.02 eV (1.8%), a wider cell (where the site was the same) by 0.03 eV (2.3%), and more held layers by 0.09 eV (7.4%), where the percentages are of those energies' mean size. Its outer atoms shift off their symmetric places, in patterns that lie within 0.02 eV a cell of one another. The film is taken to be this form of the crystal, though it may grow in another, or be amorphous.", "method": "Plane-wave PAW DFT in our DFT code. rev-vdW-DF2 made the structures and vibrations, from starts that learned potentials proposed, and r²SCAN+rVV10, optB88-vdW and RPBE are single points on those structures. optB88-vdW is close kin to rev-vdW-DF2, so their agreement shows little, and RPBE has no dispersion, so it binds large fragments too weakly. A star marks what is adsorbed. Each fragment is alone in its cell on a clean face, where a film that grows is crowded and rough. Energies are electronic, with no zero-point energy unless they say so. The slab is Mo24Si60, with its lowest 48 atoms held, in a cell of 1.24 nm² by 25 Å, with a dipole correction. Its k-mesh is 2×2 shifted for structures and 3×3 for energies, which are extrapolated from a Gaussian smearing of 0.2 eV. Each energy had a search for lower electronic states. rev-vdW-DF2's also tested for a magnet, and the other methods have spin only where it found one. Wavenumbers are with the slab held still, so by the reduced mass the stretch of a bond to one of its atoms is too low, by up to about half where that atom is much the lighter. Reactants and products are each at their lowest found, and apart, from runs that aren't among those timed here. Atoms count as bonded within 1.22 times the sum of their covalent radii plus 0.1 Å, and hollows of different stacking aren't told apart.", "search": "The learned potential PET-MAD began 18 scans and 40 guesses with the bonds half made, and refined the lowest, which it also tried at 24 other places. Another learned potential climbed from 32 copies of the lowest tops. DFT tried 3 of the lowest paths, and a lower one may exist. Moves between sites and conformers are taken to be faster than the step. One calculator jumped between all these structures, which is the likely cause of any warning on its trajectory's energy.", "known_errors": ["Against 15 barriers of small molecules on Ru, Rh, Ir and NiAl, derived from measurements (three are those of functionals that match molecular beams, one of them RPBE), the mean absolute error was 0.41 eV (46% of the mean size) in rev-vdW-DF2, 0.50 (55%) in r²SCAN+rVV10, 0.35 (39%) in optB88-vdW and 0.16 (18%) in RPBE. On average rev-vdW-DF2 put the 7 from the gas 0.56 eV (77%) too low, the 5 splittings on the surface 0.29 eV (31%) too low and the 3 recombinations 0.28 eV (22%) too high. In rev-vdW-DF2, 29 differences between them of over 0.2 eV (0.87 on average) were 58% off, and 86% had the right sign. So rev-vdW-DF2 missed our pass mark (0.2 eV and 25%, with differences under 50% off and 85% right in sign). RPBE met it. Trends between faces are barely tested. No measured case had a halogen, a precursor or a large ligand, or was on Mo or a silicide.", "A random 162 steps were searched again on PET-MAD alone, about three times as hard and from another seed. In rev-vdW-DF2 its top was over 0.1 eV lower (about 14% of a typical barrier) in 24, and that much higher in 11. Only 10 of the lower ones were converged saddles that lead to the products, and those were at most 0.5 eV lower.", "As a test of the program alone, VASP made r²SCAN+rVV10 single points on the same structures for 1099 steps of smaller fragments without spin. Its barriers differed from our DFT code's by a mean 0.004 eV (0.6% of their mean size), and by at most 0.03."], "outcome": "The top is a saddle that was converged on DFT's forces, with a negative curvature along its mode. DFT relaxations from its two sides gave the structures before and after it. Those could stop at 0.05 eV/Å, so either may be a shelf and no true minimum.", "top_above_the_reactants_eV": {"rev-vdW-DF2": 0.09, "r²SCAN+rVV10": 0.12, "optB88-vdW": 0.11, "RPBE": 0.07, "range": "0.05 eV, of values near zero (0.03 eV without RPBE)"}, "reaction_energy_eV": {"rev-vdW-DF2": -0.18, "r²SCAN+rVV10": -0.22, "optB88-vdW": -0.18, "RPBE": -0.4, "range": "0.22 eV, 90% of their mean size (0.04 eV without RPBE)", "signs": "agree"}, "rates": {"about": "By transition-state theory, at kT/h over the highest in free energy of the top and the two sides, with no tunnelling, diffusion or count of equivalent paths. Where two fragments meet, a constant is per site, and is to be multiplied by both coverages. The adsorbate's atoms vibrate harmonically on a rigid slab, with imaginary modes and those under 50 cm⁻¹ raised to that, which understates the entropy of what is loosely bound.", "°C": [200, 300, 400], "forward": {"rev-vdW-DF2_zero_point_change_to_the_top_eV": -0.02, "rev-vdW-DF2_prefactor_over_the_top_at_300_°C_per_s": "2.9e+12", "log10_rate_constant_per_s": {"rev-vdW-DF2": [11.6, 11.8, 11.9], "r²SCAN+rVV10": [11.3, 11.6, 11.7], "optB88-vdW": [11.5, 11.7, 11.8], "RPBE": [11.9, 12.0, 12.1], "range": [0.6, 0.4, 0.4], "range_without_RPBE": [0.3, 0.2, 0.2]}}, "backward": {"rev-vdW-DF2_zero_point_change_to_the_top_eV": -0.01, "rev-vdW-DF2_prefactor_over_the_top_at_300_°C_per_s": "9.3e+11", "log10_rate_constant_per_s": {"rev-vdW-DF2": [9.2, 9.7, 10.0], "r²SCAN+rVV10": [8.4, 9.0, 9.5], "optB88-vdW": [9.0, 9.5, 9.9], "RPBE": [7.0, 7.9, 8.5], "range": [2.2, 1.8, 1.5], "range_without_RPBE": [0.8, 0.7, 0.5]}}}, "in_rev-vdW-DF2": {"apart": {"SiBr2N(CH3)2*": "N to 1 Si; Si to 1 Mo and 1 Si", "Br*": "Br to 1 Si", "SiBrN(CH3)2*": "N to 1 Si; Si to 1 Mo and 2 Si"}, "along_the_path": {"before": {"eV_against_the_top_on_the_structures_mesh": -0.09, "parting_Si10–Br11_Å": 2.31, "bonded": "N to 1 Si; Si to 1 Mo and 2 Si"}, "top": {"eV_against_the_top_on_the_structures_mesh": 0.0, "parting_Si10–Br11_Å": 2.56, "bonded": "N to 1 Si; Si to 1 Mo and 3 Si; Br to 1 Si"}, "after": {"eV_against_the_top_on_the_structures_mesh": -0.32, "parting_Si10–Br11_Å": 3.65, "bonded": "N to 1 Si; Si to 1 Mo and 2 Si; Br to 1 Si"}}, "at_the_top": {"bonds_to_the_slab_Å": {"N5–Si(s)": [2.0], "Si10–Mo(s)": [2.43], "Si10–Si(s)": [2.73, 2.76, 2.91], "Br11–Si(s)": [2.62]}, "own_bonds_Å": {"C1–N5": 1.49, "N5–C6": 1.49, "N5–Si10": 1.9, "Si10–Br11": 2.56, "Si10–Br12": 2.28}, "bader_charge_e": -0.54, "bader_charges_e": {"C1": 0.28, "N5": -1.5, "C6": 0.28, "Si10": 1.37, "Br11": -0.53, "Br12": -0.64}, "work_function_eV": {"clean": 4.58, "with_it": 4.01}, "d_band_centre_of_the_bonded_atoms_when_clean_eV": -0.28, "largest_move_of_a_slab_atom_Å": 0.3, "wavenumbers_cm-1": "15i 43 57 79 93 116 134 165 186 209 227 241 276 318 365 412 471 521 872 999 1072 1093 1142 1203 1384 1411 1419 1423 1440 1444 2932 2935 3003 3014 3028 3029", "structure_Å": "C1 0.00 0.00 2.56; H2 -0.60 0.67 1.94; H3 1.02 0.41 2.64; H4 -0.45 -0.08 3.56; N5 0.07 -1.35 1.93; C6 0.93 -2.23 2.77; H7 0.51 -2.31 3.78; H8 1.94 -1.81 2.82; H9 0.98 -3.24 2.33; Si10 -1.54 -2.11 1.30; Br11 -1.83 -4.37 2.47; Br12 -3.12 -1.15 2.63; Si(s) 0.76 -1.22 0.06; Mo(s) -1.31 -2.57 -1.08; Si(s) -2.12 -0.15 -0.51; Si(s) -2.57 -4.49 -0.03"}}, "run_times": ["a search for a fragment's poses with the learned potential PET-MAD (96 atoms): 608 s on 16 vCPUs (AMD EPYC).", "a search for a step's saddles with the learned potential PET-MAD (96 atoms): 686 s on 16 vCPUs (AMD EPYC).", "rev-vdW-DF2 search for a saddle and its ends in our DFT code, with the learned potential PET-MAD choosing the steps, 2 runs (96 atoms): 423 to 595 s each on 16 vCPUs (AMD EPYC).", "rev-vdW-DF2 relaxation of a slab in our DFT code (84 atoms): 23 s on 16 vCPUs (AMD EPYC).", "rev-vdW-DF2 single point on a slab in our DFT code, with a search for lower electronic states, 3 runs (84 to 96 atoms): 16 to 285 s each on 16 vCPUs (AMD EPYC).", "r²SCAN+rVV10 single point on a slab in our DFT code, with a search for lower electronic states, 2 runs (84 to 96 atoms): 92 to 183 s each on 16 vCPUs (AMD EPYC).", "optB88-vdW single point on a slab in our DFT code, with a search for lower electronic states, 2 runs (84 to 96 atoms): 29 to 62 s each on 16 vCPUs (AMD EPYC).", "RPBE single point on a slab in our DFT code, with a search for lower electronic states, 2 runs (84 to 96 atoms): 41 to 54 s each on 16 vCPUs (AMD EPYC).", "searches for saddles and their ends with a learned potential, and not DFT (96 atoms): 24 s on one shared H100.", "rev-vdW-DF2 force constants of an adsorbate by finite differences in our DFT code, 2 runs (96 atoms): 589 to 591 s each on 16 vCPUs (AMD EPYC)."]}